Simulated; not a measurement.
{"formula": "BaMgSbF7", "space_group": "P2_1/c", "property": "Mössbauer parameters", "of": {"nucleus": "121Sb"}, "method": {"name": "r²SCAN", "program": "dft", "known_error": "In our tests its isomer shifts missed 16 measured ones by 0.5 mm/s on average, and its quadrupole couplings missed 83 measured ones of various elements, three of them Sb's, by 10% in the median."}, "notes": ["The parameters are for atoms at rest. Velocities are for the γ ray of 37.13 keV. The coupling is eQVzz, for the ground level's tabulated quadrupole moment Q of −543 mb (Stone, IAEA, INDC(NDS)-0833, 2021).", "The isomer shift is against InSb, from the density at the nucleus by a straight line that is fitted to the measured shifts of 16 sites. In our tests that line put InSb itself at +0.47 mm/s, and not at zero. How well it ranks similar crystals hasn't been tested.", "Spin–orbit coupling is left out, which can move the gradients at and beside Sb. In our tests it moved some heavy elements' by next to nothing, and Bi's in Bi₂Se₃ by over half.", "The remaining notes are on the crystal's structure and ground state.", "The gap of a halide in r²SCAN is typically 25 to 35% too narrow, by our tests."], "values": {"sites": {"Sb": {"isomer_shift_mm_per_s": -8.76, "quadrupole_coupling_mm_per_s": 8.66, "Vzz_1e21_V_per_m2": -19.8, "asymmetry": 0.11, "Vzz_axis": "at 27° to its shortest bond (to F)"}}}, "structure": {"cell": {"a": 5.91, "b": 10.563, "c": 9.775, "beta": 95.37}, "sites": [["Ba", "4e", 0.2355, 0.15, 0.0456], ["Mg", "4e", 0.2103, 0.6465, 0.7977], ["Sb", "4e", 0.3075, 0.5784, 0.1475], ["F", "4e", 0.0544, 0.6883, 0.2364], ["F", "4e", 0.0441, 0.1329, 0.594], ["F", "4e", 0.106, 0.5768, 0.621], ["F", "4e", 0.3464, 0.0257, 0.3396], ["F", "4e", 0.3983, 0.6964, 0.97], ["F", "4e", 0.3731, 0.522, 0.3505], ["F", "4e", 0.4651, 0.7404, 0.2243]], "relaxed_in": "r²SCAN", "starting_structure": "a calculated one from the Alexandria database"}, "ground_state": {"method": "r²SCAN", "program": "dft", "energy_above_hull_meV_per_atom": 70, "magnetic_order": "none"}, "notes_on_the_results": {"notes": ["By Löwdin's projections, Sb's valence shell holds 1.81 s and 1.44 p electrons, of which the p orbital along the axis of Vzz holds 0.59 electrons, and the two across it 0.43 each on average. These counts move charge from anions to cations, so they compare only between sites with like neighbours, and to about 0.03 electron. In our tests an imbalance of under 0.2 electron followed the gradient poorly. In a few test crystals an s electron was worth about −19 mm/s of shift, and a p electron +1."]}, "run_times": {"this_property": ["r²SCAN single point with electric field gradients (40 atoms, 60 k-points): 17 s on 16 vCPUs (AMD EPYC).", "r²SCAN single point (40 atoms, 60 k-points): 26 s on 16 vCPUs (AMD EPYC).", "Together these used 11 vCPU-minutes."]}}